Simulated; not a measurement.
{"formula": "Cs3KAu4", "space_group": "Pmmm", "property": "effective masses", "method": {"name": "r²SCAN without spin–orbit coupling or phonons, as the bare bands' conductivity masses, averaged over each edge's carriers at 300 K", "program": "The DFT code and BoltzTraP2 26.3.1", "known_error": "In our tests against HSE06 with spin–orbit coupling, r²SCAN's mean masses were 8% off for the electrons of 12 semiconductors and 13% off for the holes of nine, which were mostly too light."}, "notes": ["A carrier's mass is the harmonic mean over directions.", "The distance to the next band is the least at one k-point, among the states within 0.1 eV of the edge.", "Spin–orbit coupling on its heavy atoms can change the masses markedly.", "Coordinates of k are in the reciprocal axes of the conventional cell.", "The remaining notes are on the crystal's structure and ground state.", "In an intermetallic compound, boride, carbide or silicide of a transition metal, the gap in r²SCAN can be too wide as well as too narrow."], "structure": {"cell": {"a": 4.192, "b": 5.953, "c": 11.85}, "sites": [["Cs", "1a", 0, 0, 0], ["Cs", "2r", 0, 0.5, 0.2534], ["K", "1c", 0, 0, 0.5], ["Au", "1f", 0.5, 0.5, 0], ["Au", "1h", 0.5, 0.5, 0.5], ["Au", "2s", 0.5, 0, 0.2674]], "relaxed_in": "r²SCAN", "starting_structure": "a calculated one from the Alexandria database"}, "values": {"electron_mass_mₑ": 0.3, "electron_masses_by_direction_mₑ": {"along c": 0.24, "along b": 0.27, "along a": 0.53}, "electron_density_of_states_mass_mₑ": 0.31, "effective_density_of_conduction_states_at_300_K_per_cm3": 4.4e+18, "conduction_bottom_at": "zone-boundary point k = (0, 0.5, 0)", "distance_to_the_next_conduction_band_eV": 0.45, "hole_mass_mₑ": 0.22, "hole_density_of_states_mass_mₑ": 0.21, "effective_density_of_valence_states_at_300_K_per_cm3": 2.4e+18, "valence_top_at": "zone-boundary point k = (0.5, 0, 0)", "distance_to_the_next_valence_band_eV": 0.94}, "ground_state": {"method": "r²SCAN", "program": "dft", "energy_above_hull_meV_per_atom": 26, "magnetic_order": "none"}, "run_times": {"this_property": ["r²SCAN single point with band energies (8 atoms, 32 k-points, bands at 42 k-points): 12 s on 4 vCPUs (Intel Xeon).", "r²SCAN single point with band energies, 5 runs (8 atoms, 32 k-points): from 6 s (bands at 157 k-points) to 29 s (bands at 320 k-points) on 16 vCPUs, summing to 88 s.", "BoltzTraP2, band interpolation and Boltzmann transport (8 atoms, 3 bands, 412 irreducible k-points): 10 s on 4 vCPUs (AMD EPYC).", "Together these used 25 vCPU-minutes."]}}